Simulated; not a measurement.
{"title": "On β-ZrF₄(-111), one Zr atom takes 3 NMe₂ in exchange for the surface's halide", "sort": "ligand exchange", "process": "A model of a step in thermal atomic layer etching. Materials and reagents are varied systematically, so this pair needn't be a known or workable etch.", "surface": "β-ZrF₄(-111). The reacting atom is one of the top Zr atoms, chosen for its low coordination. It starts with 6 F as neighbours, of which 1 F is terminal.", "notation": "Each energy is that of its equation's right side less the left, so it's negative where energy is released. What isn't in square brackets is a gas. NMe₂ is dimethylamide.", "series": [{"series": "On fluorides and fluorinated surfaces, a metal atom takes 3 NMe₂ in exchange for the surface's halide", "what_changes": "the surface", "here": "β-ZrF₄(-111)"}, {"series": "On surfaces of ZrF₄, a metal atom takes 3 NMe₂ in exchange for the surface's halide", "what_changes": "the face or the site", "here": "β-ZrF₄(-111)"}, {"series": "On β-ZrF₄(-111), one Zr atom takes 3 of an anionic ligand in exchange for the surface's halide", "what_changes": "the ligand", "here": "NMe₂"}, {"series": "On β-ZrF₄(-111), one Zr atom takes one NMe₂ after another", "what_changes": "their number", "here": 3}], "method": {"slab": "The slab was cut from the crystal, at r²SCAN+rVV10's lattice, as a stoichiometric and nonpolar one whose ending the learned potential PET-MAD chose. Both its sides were relaxed in r²SCAN+rVV10 before its lowest atoms were held. For this record DFT relaxed all but the 40 held atoms of the slab's 135 (Zr₂₇F₁₀₈), in a periodic cell of 12.59 by 15.35 Å at 112° (1.80 nm²) that is 30 Å high.", "dft": "Plane-wave PAW DFT in our DFT code, with a cutoff of 570 eV (around which the plane waves fade out), the Γ point alone, Gaussian smearing of 0.02 eV and a dipole correction. Each gas is one molecule in a box, at the same cutoff. Structures were converged on r²SCAN+rVV10's own forces, to 0.03 eV/Å unless a doubt says otherwise, by our optimiser, in which a learned potential only chooses the next point. Each energy is then a single point with a search for lower electronic states, magnetic ones included. The values in HSE06-D3(BJ), rev-vdW-DF2, RPBE and ωB97M-V are such single points on r²SCAN+rVV10's structures, and not those methods' own minima or saddles. RPBE has no dispersion term, so can put a state that dispersion binds, as it does a large adsorbed molecule, far too high.", "search": "Each changed surface was searched with the potential PET-MAD-S 1.6, learned from r²SCAN without spin, with D3(BJ) added, in 432 to 480 relaxations from random starts, short hot dynamics, ligands placed anew and hops of anions. Only forms in which every ligand is whole and bonded to the reacting atom, and no other metal atom has moved by over 1.6 Å, were counted. Those counts include a deeper search, from new starts and with more moves of anions, for the surface with 2 NMe₂ on its Zr atom and 2 F fewer, the surface with 3 NMe₂ on its Zr atom and 3 F fewer and the surface without its Zr atom and 4 F. The vacancy was also searched without the limit on moves, which gained 0.1 eV at most. Molecules' shapes and spins were searched with the learned potential OrbMol-v2. DFT relaxed the lowest one or few of each, and its own lowest is given. A lower form may exist.", "crystal": "The bulk crystal is ZrF₄ in the space group C2/c, relaxed in r²SCAN+rVV10, with a 3×3×4 mesh of k-points."}, "known_errors": ["This sort missed our check against the temperatures at which chlorosilanes and TiCl₄ begin to etch fluoride powders, which tests only an order. Over 17 cases, the energy of an atom's whole removal from one flat face in r²SCAN+rVV10 put 28 of 38 like pairs (74%) in the measured order, where the mark was 75% and chance gives 50%. Those cases rest on seven slabs, and no other ligand or sort of surface was tested.", "A search with twice the effort and another seed led DFT to a form of one of the changed surfaces over 0.1 eV lower in 11 of 46 repeated cases (by up to 1.33 eV). Those repeats were made without any deeper search. On halides, slabs with 1.5 to 2.1 times the atoms changed 12 cases' energies by 0.076 eV on average (2.1% of their mean size), and by at most 0.22. VASP, on the same structures and where it found the same total moments, changed 26 cases' energies by 0.035 eV on average (1.3% of their mean size), and by at most 0.18. A finer k-mesh changed 24 cases' energies by 0.007 eV on average (0.2% of their mean size), and by at most 0.08.", "With two or more ligands on the atom, one search alone can miss a far lower form. ", "Molecules and crystals passed our check of the changes between like cases, against measured or tabulated enthalpies, which include the vibrations that these energies lack. r²SCAN+rVV10's mean errors, with their shares of the enthalpies' mean size, were 0.17 eV (5%) for 19 sublimations of halides, 0.10 eV (9%) for 13 gaseous dimers and adducts, 0.31 eV (33%) for 9 gas reactions that each exchange two to four F for Cl (half of it from InF₃ alone) and 0.33 eV (35%) for 4 reactions that form gaseous acetylacetonates. In the first two groups its values mostly lie above the enthalpies. On r²SCAN+rVV10's structures the four shares were 4, 8, 50 and 52% in HSE06-D3(BJ); 11, 10, 39 and 46% in rev-vdW-DF2; 43, 42, 41 and 53% in RPBE; 4, 5, 35 and 24% in ωB97M-V.", "Energies are electronic ones, extrapolated to no smearing, with no zero-point, thermal or entropy terms and no spin–orbit coupling. They hold for this slab and coverage, and the slab's size wasn't varied for this case.", "These are differences between minima. No barrier was calculated, nor any decomposition of the ligands, and each gas is the one written molecule, though some would condense or form larger ones."], "values": [{"quantity": "energy to take up the last ligand from its acid", "definition": "[the surface with 2 NMe₂ on its Zr atom and 2 F fewer] + HNMe₂ → [the surface with 3 NMe₂ on its Zr atom and 3 F fewer] + HF", "eV": {"r²SCAN+rVV10": 1.44, "HSE06-D3(BJ)": 1.22, "rev-vdW-DF2": 1.28, "RPBE": 1.51, "ωB97M-V": 1.51}, "agreement": "The 4 methods with dispersion agree on the sign, and span 0.29 eV, or 20% of r²SCAN+rVV10's value. RPBE, without dispersion, has the same sign as r²SCAN+rVV10."}, {"quantity": "energy for the atom to leave with its ligands", "definition": "[the surface with 3 NMe₂ on its Zr atom and 3 F fewer] → [the surface without its Zr atom and 4 F] + ZrF(NMe₂)₃", "eV": {"r²SCAN+rVV10": 2.79, "HSE06-D3(BJ)": 2.62, "rev-vdW-DF2": 2.14, "RPBE": -0.2, "ωB97M-V": 2.77}, "agreement": "The 4 methods with dispersion agree on the sign, and span 0.65 eV, or 23% of r²SCAN+rVV10's value. RPBE, without dispersion, has the opposite sign to r²SCAN+rVV10."}, {"quantity": "energy for the atom to leave as its plain halide", "definition": "[the starting surface] → [the surface without its Zr atom and 4 F] + ZrF₄", "eV": {"r²SCAN+rVV10": 2.75, "HSE06-D3(BJ)": 2.41, "rev-vdW-DF2": 2.02, "RPBE": 0.52, "ωB97M-V": 2.74}, "agreement": "The 4 methods with dispersion agree on the sign, and span 0.73 eV, or 27% of r²SCAN+rVV10's value. RPBE, without dispersion, has the same sign as r²SCAN+rVV10."}, {"quantity": "energy of the whole removal from this site", "definition": "[the starting surface] + 3 HNMe₂ → [the surface without its Zr atom and 4 F] + ZrF(NMe₂)₃ + 3 HF", "eV": {"r²SCAN+rVV10": 6.29, "HSE06-D3(BJ)": 5.77, "rev-vdW-DF2": 5.43, "RPBE": 4.37, "ωB97M-V": 6.32}, "agreement": "The 4 methods with dispersion agree on the sign, and span 0.89 eV, or 14% of r²SCAN+rVV10's value. RPBE, without dispersion, has the same sign as r²SCAN+rVV10."}, {"quantity": "energy of the whole removal from the bulk crystal", "definition": "[one Zr atom's share of the bulk crystal] + 3 HNMe₂ → ZrF(NMe₂)₃ + 3 HF", "eV": {"r²SCAN+rVV10": 6.14, "HSE06-D3(BJ)": 5.64, "rev-vdW-DF2": 5.29, "RPBE": 4.22, "ωB97M-V": 6.2}, "agreement": "The 4 methods with dispersion agree on the sign, and span 0.91 eV, or 15% of r²SCAN+rVV10's value. RPBE, without dispersion, has the same sign as r²SCAN+rVV10."}, {"quantity": "energy to take up the last ligand from another reagent", "definition": "[the surface with 2 NMe₂ on its Zr atom and 2 F fewer] + Ga(NMe₂)₃ → [the surface with 3 NMe₂ on its Zr atom and 3 F fewer] + GaF(NMe₂)₂", "eV": {"r²SCAN+rVV10": 0.7, "HSE06-D3(BJ)": 0.53, "rev-vdW-DF2": 0.59, "RPBE": 0.59, "ωB97M-V": 0.81}, "agreement": "The 4 methods with dispersion agree on the sign, and span 0.28 eV, or 40% of r²SCAN+rVV10's value. RPBE, without dispersion, has the same sign as r²SCAN+rVV10."}, {"quantity": "energy of the whole removal from this site by that reagent", "definition": "[the starting surface] + 3 Ga(NMe₂)₃ → [the surface without its Zr atom and 4 F] + ZrF(NMe₂)₃ + 3 GaF(NMe₂)₂", "eV": {"r²SCAN+rVV10": 4.09, "HSE06-D3(BJ)": 3.72, "rev-vdW-DF2": 3.35, "RPBE": 1.63, "ωB97M-V": 4.23}, "agreement": "The 4 methods with dispersion agree on the sign, and span 0.88 eV, or 22% of r²SCAN+rVV10's value. RPBE, without dispersion, has the same sign as r²SCAN+rVV10."}], "notes": ["In the search for the surface with 2 NMe₂ on its Zr atom and 2 F fewer, the learned potential met a form 0.76 eV below its own lowest, in which a ligand broke up or bonded to another atom than a metal's, and which DFT didn't calculate. That form was passed over, so the state may be metastable.", "In the search for the surface with 3 NMe₂ on its Zr atom and 3 F fewer, the learned potential met a form 0.84 eV below its own lowest, in which a ligand broke up or bonded to another atom than a metal's, and which DFT didn't calculate. That form was passed over, so the state may be metastable.", "With 3 NMe₂, the Zr atom has moved 2.7 Å from its site, and is already partly removed."], "states": {"about": "All of these are r²SCAN+rVV10's, unless a key names another method. An atom's number is its place in the cell, and a bonded neighbour is any atom within about 1.3 times the sum of the covalent radii. A slab's gap and edges are those of the whole thin slab at its k-points, surface states and underside included, so they aren't the material's own. Where a molecule has no bound empty level, its LUMO is a state of its box. The dipole is the whole cell's, and is positive where its positive end is on top. Numbers differ from state to state. Positions are those of the reacting atom, its ligands and their bonded neighbours, or of the atoms around a vacancy, with the vacuum along +z.", "each": [{"state": "the starting surface", "formula": "Zr₂₇F₁₀₈", "bonded_neighbours_Å": {"Zr17": "F112 1.88, F49 1.99, F70 2.06, F61 2.09, F73 2.10, F77 2.11"}, "bonds_that_tie_it_to_the_surface_Å": {"Zr17": [1.99, 2.06, 2.09, 2.1, 2.11]}, "bader_charges_e": {"Zr17": 2.89}, "gap_eV": {"r²SCAN+rVV10": 5.53, "HSE06-D3(BJ)": 7.02}, "band_edges_from_the_vacuum_eV": {"r²SCAN+rVV10": {"highest_filled": -10.1, "lowest_empty": -4.57}, "HSE06-D3(BJ)": {"highest_filled": -11.23, "lowest_empty": -4.21}}, "dipole_e_Å": 0.5, "positions_Å": "Zr17 1.14 2.70 14.74; F49 -0.49 1.56 14.67; F61 -0.09 4.36 14.44; F70 2.49 1.14 14.52; F73 2.74 4.02 14.41; F77 0.91 2.79 12.64; F112 1.22 2.90 16.60"}, {"state": "the surface with 2 NMe₂ on its Zr atom and 2 F fewer", "formula": "Zr₂₇C₄H₁₂N₂F₁₀₆", "other_starts_relaxed_by_dft_lie_higher_by_eV": [0.41, 0.49, 0.51], "bonded_neighbours_Å": {"Zr17": "F49 2.00, F110 2.09, F75 2.18, F69 2.19, N143 2.00, N134 2.38"}, "bonds_that_tie_it_to_the_surface_Å": {"Zr17": [2.0, 2.09, 2.18, 2.19]}, "ligands'_bonds_to_metal_atoms_Å": ["NMe₂: N134–Zr11 2.29, N134–Zr17 2.38", "NMe₂: N143–Zr17 2.00"], "rise_from_its_starting_place_Å": 0.1, "bader_charges_e": {"Zr17": 2.68, "N134": -1.26, "N143": -1.23, "sum over the ligands": -0.93}, "gap_eV": {"r²SCAN+rVV10": 2.72, "HSE06-D3(BJ)": 3.71}, "dipole_e_Å": 1.36}, {"state": "the surface with 3 NMe₂ on its Zr atom and 3 F fewer", "formula": "Zr₂₇C₆H₁₈N₃F₁₀₅", "other_starts_relaxed_by_dft_lie_higher_by_eV": [0.89, 1.08, 1.13, 1.13], "bonded_neighbours_Å": {"Zr17": "N142 2.01, N151 2.05, N133 2.25, F72 2.14, F69 2.20, F62 2.37"}, "bonds_that_tie_it_to_the_surface_Å": {"Zr17": [2.14, 2.2, 2.37]}, "ligands'_bonds_to_metal_atoms_Å": ["NMe₂: N133–Zr14 2.33, N133–Zr17 2.25", "NMe₂: N142–Zr17 2.01", "NMe₂: N151–Zr17 2.05"], "rise_from_its_starting_place_Å": 1.1, "bader_charges_e": {"Zr17": 2.51, "N133": -1.24, "N142": -1.25, "N151": -1.25, "sum over the ligands": -1.45}, "gap_eV": {"r²SCAN+rVV10": 2.0, "HSE06-D3(BJ)": 2.96}, "band_edges_from_the_vacuum_eV": {"r²SCAN+rVV10": {"highest_filled": -5.74, "lowest_empty": -3.74}, "HSE06-D3(BJ)": {"highest_filled": -6.34, "lowest_empty": -3.39}}, "dipole_e_Å": 1.38, "positions_Å": "Zr14 4.02 0.00 13.74; Zr17 3.63 2.47 15.84; F62 5.13 1.64 14.19; F69 2.53 1.30 14.33; F72 3.09 4.03 14.47; N133 4.00 0.26 16.06; C134 5.21 -0.04 16.83; C135 2.87 -0.43 16.71; H136 6.09 0.41 16.38; H137 5.37 -1.12 16.91; H138 5.11 0.35 17.85; H139 2.76 -0.09 17.75; H140 3.02 -1.51 16.72; H141 1.93 -0.22 16.18; N142 2.21 2.70 17.24; C143 2.21 2.71 18.69; C144 0.87 2.74 16.68; H145 3.23 2.61 19.08; H146 1.62 1.87 19.08; H147 1.78 3.64 19.08; H148 0.89 2.75 15.59; H149 0.34 3.65 16.99; H150 0.28 1.87 16.99; N151 5.31 3.33 16.62; C152 6.71 3.14 16.31; C153 5.17 4.30 17.71; H154 7.27 2.78 17.19; H155 7.19 4.08 16.01; H156 6.84 2.41 15.51; H157 5.64 3.93 18.63; H158 4.12 4.52 17.90; H159 5.65 5.25 17.44"}, {"state": "HNMe₂", "formula": "C₂H₇N", "bonded_neighbours_Å": {"H1": "N2 1.01"}, "bader_charges_e": {"H1": 0.34, "N2": -1.03}}, {"state": "HF", "formula": "HF", "bonded_neighbours_Å": {"H1": "F2 0.92"}, "bader_charges_e": {"H1": 0.72, "F2": -0.72}}, {"state": "the surface without its Zr atom and 4 F", "formula": "Zr₂₆F₁₀₄", "other_starts_relaxed_by_dft_lie_higher_by_eV": [0.15, 0.15, 0.18, 0.33], "bonded_neighbours_Å": {"F58": "Zr11 1.89", "F73": "Zr9 2.07, Zr12 2.27", "F67": "Zr14 1.88", "F107": "Zr10 1.88", "Zr11": "F58 1.89, F71 2.02, F105 2.02, F70 2.05, F44 2.08, F59 2.09", "Zr10": "F107 1.88, F55 2.07, F75 2.08, F56 2.09, F57 2.11, F52 2.13, F110 2.28", "Zr5": "F113 1.87, F95 1.99, F102 2.05, F40 2.07, F38 2.07, F94 2.14", "Zr12": "8 F at 2.07 to 2.27"}, "gap_eV": {"r²SCAN+rVV10": 5.57, "HSE06-D3(BJ)": 7.06}, "dipole_e_Å": 0.59, "positions_Å": "Zr5 -2.68 0.66 13.76; Zr10 4.08 5.87 13.94; Zr11 -1.80 5.21 13.11; Zr12 3.36 3.15 10.77; F58 -1.34 3.99 14.48; F67 3.82 1.12 14.95; F73 1.38 3.25 11.87; F107 3.25 5.22 15.50"}, {"state": "ZrF(NMe₂)₃", "formula": "ZrC₆H₁₈N₃F", "bonded_neighbours_Å": {"Zr1": "F2 1.95, N3 2.04, N21 2.04, N12 2.04"}, "bader_charges_e": {"Zr1": 2.43, "F2": -0.75, "N3": -1.26, "N12": -1.26, "N21": -1.26}, "homo_lumo_gap_eV": {"r²SCAN+rVV10": 4.56, "HSE06-D3(BJ)": 5.16}, "positions_Å": "Zr1 9.11 9.02 9.61; F2 8.39 10.76 9.09; N3 9.46 7.86 7.97; C4 8.32 7.78 7.08; C5 10.62 7.17 7.45; H6 7.99 6.74 6.92; H7 8.53 8.21 6.09; H8 7.46 8.32 7.49; H9 10.43 6.10 7.31; H10 11.46 7.28 8.14; H11 10.93 7.58 6.48; N12 10.87 9.22 10.61; C13 11.81 10.08 9.91; C14 11.36 8.79 11.90; H15 11.40 10.41 8.95; H16 12.76 9.56 9.70; H17 12.05 10.99 10.49; H18 10.62 8.16 12.39; H19 12.28 8.20 11.80; H20 11.58 9.64 12.56; N21 7.81 8.02 10.82; C22 7.18 6.72 10.78; C23 7.34 8.83 11.92; H24 7.56 6.15 9.92; H25 6.09 6.79 10.69; H26 7.39 6.14 11.69; H27 7.82 9.82 11.91; H28 6.25 9.00 11.87; H29 7.57 8.38 12.89"}, {"state": "ZrF₄", "formula": "ZrF₄", "bonded_neighbours_Å": {"Zr1": "F5 1.90, F3 1.90, F2 1.90, F4 1.90"}, "bader_charges_e": {"Zr1": 2.75, "F5": -0.69}}, {"state": "Ga(NMe₂)₃", "formula": "GaC₆H₁₈N₃", "bonded_neighbours_Å": {"Ga1": "N11 1.81, N20 1.81, N2 1.81"}, "bader_charges_e": {"Ga1": 1.65, "N20": -1.27}}, {"state": "GaF(NMe₂)₂", "formula": "GaC₄H₁₂N₂F", "bonded_neighbours_Å": {"Ga1": "F2 1.76, N3 1.79, N12 1.79"}, "bader_charges_e": {"Ga1": 1.75, "F2": -0.75, "N12": -1.28}}]}, "run_times": ["r²SCAN+rVV10 relaxation in our DFT code, with the learned potential PET-MAD choosing the steps, 20 runs (130 to 159 atoms): 48 to 468 s each on 16 vCPUs (AMD EPYC, Intel Xeon).", "r²SCAN+rVV10 single point in our DFT code, with a search for lower electronic states, 20 runs (130 to 159 atoms): 89 to 739 s each on 16 vCPUs (AMD EPYC, AMD EPYC 9755, Intel Xeon, Intel Xeon 6975P-C).", "search for low forms with the learned potential PET-MAD and D3(BJ), 9 runs (130 to 159 atoms): 1,926 to 5,705 s each on 16 vCPUs (AMD EPYC, Intel Xeon).", "search for low forms with the learned potential PET-MAD and D3(BJ) (135 atoms): 2,997 s on 32 vCPUs (AMD EPYC).", "rev-vdW-DF2 single point in our DFT code, with a search for lower electronic states, 5 runs (130 to 159 atoms): 48 to 140 s each on 16 vCPUs (AMD EPYC, Intel Xeon).", "RPBE single point in our DFT code, with a search for lower electronic states, 5 runs (130 to 159 atoms): 39 to 128 s each on 16 vCPUs (AMD EPYC, Intel Xeon, Intel Xeon 6975P-C).", "HSE06-D3(BJ) single point in our DFT code, with a search for lower electronic states, 3 runs (130 to 135 atoms): 20 to 23 s each on one H200.", "ωB97M-V single point in our DFT code, with a search for lower electronic states, 3 runs (135 to 159 atoms): 58 to 66 s each on one H100.", "HSE06-D3(BJ) single point in our DFT code, with a search for lower electronic states, 2 runs (151 to 159 atoms): 24 s each on one H100.", "search for a molecule's low forms with the learned potential OrbMol-v2, 6 runs (2 to 29 atoms): 13 to 111 s each on 8 vCPUs (AMD EPYC, Intel Xeon).", "r²SCAN+rVV10 relaxation of a molecule in our DFT code, with the learned potential OrbMol-v2 choosing the steps, 6 runs (2 to 29 atoms): 12 to 62 s each on 16 vCPUs (AMD EPYC).", "r²SCAN+rVV10 single point of a molecule in our DFT code, with a search for lower electronic states, 3 runs (2 to 10 atoms): 32 to 44 s each on 8 vCPUs (AMD EPYC).", "rev-vdW-DF2 single point of a molecule in our DFT code, with a search for lower electronic states, 3 runs (2 to 10 atoms): 18 to 26 s each on 8 vCPUs (AMD EPYC).", "RPBE single point of a molecule in our DFT code, with a search for lower electronic states, 3 runs (2 to 10 atoms): 9 to 13 s each on 8 vCPUs (AMD EPYC).", "HSE06-D3(BJ) single point of a molecule in our DFT code, with a search for lower electronic states, 2 runs (2 to 10 atoms): 19 to 29 s each on 8 vCPUs (AMD EPYC).", "ωB97M-V single point of a molecule in our DFT code, with a search for lower electronic states, 2 runs (2 to 10 atoms): 66 to 83 s each on 8 vCPUs (AMD EPYC).", "ωB97M-V single point in our DFT code, with a search for lower electronic states, 2 runs (130 atoms): 57 to 63 s each on one H200.", "r²SCAN+rVV10 single point of a molecule in our DFT code, with a search for lower electronic states, 3 runs (20 to 29 atoms): 36 to 110 s each on 16 vCPUs (AMD EPYC, Intel Xeon 6975P-C).", "rev-vdW-DF2 single point of a molecule in our DFT code, with a search for lower electronic states, 3 runs (20 to 29 atoms): 24 to 43 s each on 16 vCPUs (AMD EPYC, Intel Xeon).", "RPBE single point of a molecule in our DFT code, with a search for lower electronic states, 3 runs (20 to 29 atoms): 15 to 36 s each on 16 vCPUs (AMD EPYC, Intel Xeon).", "HSE06-D3(BJ) single point of a molecule in our DFT code, with a search for lower electronic states (29 atoms): 56 s on 16 vCPUs (AMD EPYC).", "ωB97M-V single point of a molecule in our DFT code, with a search for lower electronic states (29 atoms): 355 s on 16 vCPUs (AMD EPYC).", "HSE06-D3(BJ) single point of a molecule in our DFT code, with a search for lower electronic states, 3 runs (5 to 28 atoms): 12 to 15 s each on one H200.", "ωB97M-V single point of a molecule in our DFT code, with a search for lower electronic states, 3 runs (5 to 28 atoms): 14 to 29 s each on one H200.", "r²SCAN+rVV10 single point of the bulk crystal in our DFT code, with a search for lower electronic states (30 atoms): 18 s on 16 vCPUs (AMD EPYC).", "rev-vdW-DF2 single point of the bulk crystal in our DFT code, with a search for lower electronic states (30 atoms): 11 s on 16 vCPUs (AMD EPYC).", "RPBE single point of the bulk crystal in our DFT code, with a search for lower electronic states (30 atoms): 10 s on 16 vCPUs (AMD EPYC).", "HSE06-D3(BJ) single point of the bulk crystal in our DFT code, with a search for lower electronic states (30 atoms): 23 s on one H200.", "ωB97M-V single point of the bulk crystal in our DFT code, with a search for lower electronic states (30 atoms): 36 s on one H200."]}